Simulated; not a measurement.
{"formula": "YSc2Cu4Ge4", "space_group": "Immm", "property": "electric field gradients and quadrupole couplings", "method": {"name": "r²SCAN", "program": "dft", "known_error": "In our tests on 74 crystals, 83 quadrupole couplings of various elements lay typically 10% from the measured ones, and within 25% four times in five, though small ones can be far off."}, "notes": ["The gradients are for atoms at rest. Vzz is the tensor's principal value of largest size. A coupling is the size of eQVzz/h, for the isotope's tabulated quadrupole moment Q (Stone, IAEA, INDC(NDS)-0833, 2021). A site's number counts its element's sites in the structure's order."], "caution": "Some of these results are doubtful; see the notes after them.", "structure": {"cell": {"a": 4.02, "b": 6.641, "c": 13.425}, "sites": [["Y", "2a", 0, 0, 0], ["Sc", "4j", 0.5, 0, 0.3729], ["Cu", "8l", 0, 0.3079, 0.3282], ["Ge", "4h", 0, 0.186, 0.5], ["Ge", "4i", 0, 0, 0.2216]], "relaxed_in": "r²SCAN", "starting_structure": "a calculated one from the Open Quantum Materials Database"}, "values": {"sites": {"Y": {"Vzz_1e21_V_per_m2": 2.44, "asymmetry": 0.22}, "Sc": {"Vzz_1e21_V_per_m2": 1.54, "asymmetry": 0.25, "isotope": "45Sc", "quadrupole_coupling_size_MHz": 8.2, "highest_NQR_line_MHz": 1.75}, "Cu": {"Vzz_1e21_V_per_m2": -1.14, "asymmetry": 0.82, "Vzz_axis": "at 56° to its shortest bond (to Ge)", "isotope": "63Cu", "quadrupole_coupling_size_MHz": 6.08, "highest_NQR_line_MHz": 3.37}, "Ge1": {"Vzz_1e21_V_per_m2": 6.29, "asymmetry": 0.47, "isotope": "73Ge", "quadrupole_coupling_size_MHz": 29.8, "highest_NQR_line_MHz": 4.88}, "Ge2": {"Vzz_1e21_V_per_m2": 7.31, "asymmetry": 0.65, "isotope": "73Ge", "quadrupole_coupling_size_MHz": 34.6, "highest_NQR_line_MHz": 5.57}}}, "ground_state": {"method": "r²SCAN", "program": "dft", "energy_above_hull_meV_per_atom": 0, "magnetic_order": "none"}, "notes_on_the_results": {"notes": ["By Löwdin's projections, Cu's d orbitals hold 9.71 electrons, and dxy + dx²−y² − (dxz + dyz)/2 − dz² is +0.02, with z along the axis of Vzz. These counts move charge from anions to cations, so they compare only between sites with like neighbours, and to about 0.03 electron. A positive imbalance makes Vzz more positive, but uneven p orbitals, which aren't counted, often outweigh it.", "At Y, Sc, Ge1 and Ge2, a coarser mesh of k-points may change the gradient by up to a quarter, or by 0.04 × 10²¹ V/m² where it is small.", "Where the asymmetry is near 1, Vzz's sign and axis say little."]}, "run_times": {"this_property": ["r²SCAN single point with electric field gradients (11 atoms, 1,024 k-points): 11 s on 16 vCPUs (AMD EPYC).", "r²SCAN single point with electric field gradients (11 atoms, 480 k-points): 33 s on 4 vCPUs (AMD EPYC).", "r²SCAN single point (11 atoms, 480 k-points): 43 s on 4 vCPUs (AMD EPYC).", "Together these used 8.0 vCPU-minutes."]}}